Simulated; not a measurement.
{"formula": "YScZn2", "space_group": "P4/mmm", "property": "electric field gradients and quadrupole couplings", "method": {"name": "r²SCAN", "program": "dft", "known_error": "In our tests on 74 crystals, 83 quadrupole couplings of various elements lay typically 10% from the measured ones, and within 25% four times in five, though small ones can be far off."}, "notes": ["The gradients are for atoms at rest. Vzz is the tensor's principal value of largest size. A coupling is the size of eQVzz/h, for the isotope's tabulated quadrupole moment Q (Stone, IAEA, INDC(NDS)-0833, 2021)."], "caution": "Some of these results are doubtful; see the notes after them.", "values": {"sites": {"Y": {"Vzz_1e21_V_per_m2": -1.12, "asymmetry": 0.0}, "Sc": {"Vzz_1e21_V_per_m2": 0.26, "asymmetry": 0.0, "Vzz_axis": "along c", "isotope": "45Sc", "quadrupole_coupling_size_MHz": 1.36, "highest_NQR_line_MHz": 0.292}, "Zn": {"Vzz_1e21_V_per_m2": 0.57, "asymmetry": 0.18, "isotope": "67Zn", "quadrupole_coupling_size_MHz": 1.69, "highest_NQR_line_MHz": 0.504}}}, "structure": {"cell": {"a": 4.87, "c": 3.48}, "sites": [["Y", "1a", 0, 0, 0], ["Sc", "1c", 0.5, 0.5, 0], ["Zn", "2e", 0, 0.5, 0.5]], "relaxed_in": "r²SCAN", "starting_structure": "a calculated one from the Alexandria database"}, "ground_state": {"method": "r²SCAN", "program": "dft", "energy_above_hull_meV_per_atom": 36, "magnetic_order": "none"}, "notes_on_the_results": {"notes": ["At Y and Zn, a coarser mesh of k-points may change the gradient by up to a quarter, or by 0.04 × 10²¹ V/m² where it is small.", "The remaining notes are on the crystal's structure and ground state.", "Another structure of this formula, one from the Materials Project in space group Fm-3m, lies 21 meV per atom below the crystal."]}, "run_times": {"this_property": ["r²SCAN single point with electric field gradients (4 atoms, 11,776 k-points): 23 s on 16 vCPUs (Intel Xeon).", "r²SCAN single point with electric field gradients (4 atoms, 4,608 k-points): 35 s on 4 vCPUs (Intel Xeon).", "Together these used 8.5 vCPU-minutes."]}}